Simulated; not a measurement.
{"formula": "LaAuO2", "space_group": "R-3m", "property": "Mössbauer parameters", "of": {"nucleus": "197Au"}, "method": {"name": "r²SCAN", "program": "dft", "known_error": "Those of linear gold(I) were 11 to 38% too small, and those of square-planar gold(III) up to 1.9 mm/s off, most of all where the measured one is near zero."}, "notes": ["Spin–orbit coupling is left out, which can move the gradients at and beside Au. In our tests it moved some heavy elements' by next to nothing, and Bi's in Bi₂Se₃ by over half.", "The remaining notes are on the crystal's structure and ground state.", "In our tests on compounds of Rh, Ir, Pd, Pt or Au with oxygen or a halogen, the gap in r²SCAN was typically 30 to 50% narrower than HSE06's, which may itself be too wide.", "With spin–orbit coupling a gap in r²SCAN is usually too narrow, so it needn't be nearer the real one than the gap without."], "structure": {"cell": {"a": 3.882, "c": 17.834}, "sites": [["La", "3a", 0, 0, 0], ["Au", "3b", 0, 0, 0.5], ["O", "6c", 0, 0, 0.3878]], "relaxed_in": "r²SCAN", "starting_structure": "a calculated one from the Alexandria database"}, "values": {"sites": {"Au": {"isomer_shift_mm_per_s": null, "quadrupole_splitting_mm_per_s": -4.66, "Vzz_1e21_V_per_m2": -44.0, "asymmetry": 0, "Vzz_axis": "along c (towards a neighbouring O)"}}}, "ground_state": {"method": "r²SCAN", "program": "dft", "energy_above_hull_meV_per_atom": 62, "magnetic_order": "none"}, "notes_on_the_results": {"notes": ["The parameters are for atoms at rest. Velocities are for the γ ray of 77.3 keV. The splitting has the sign of eQVzz, for the ground level's tabulated quadrupole moment Q of +547 mb (Stone, IAEA, INDC(NDS)-0833, 2021).", "At Au the isomer shift comes out as +2.16 mm/s.", "By Löwdin's projections in the DFT code, Au's d orbitals hold 9.52 electrons, and dxy + dx²−y² − (dxz + dyz)/2 − dz² is +0.42, with z along the axis of Vzz. These counts move charge from anions to cations, so they compare only between sites with like neighbours, and to about 0.03 electron. A positive imbalance makes Vzz more positive, but uneven p orbitals, which aren't counted, often outweigh it.", "The isomer shift is against a source in Pt, from the density at the nucleus by a straight line that is fitted to the measured shifts of 12 sites. It misses those by nearly a fifth of their range, so the shift isn't given as a value."]}, "run_times": {"this_property": ["r²SCAN single point with electric field gradients (4 atoms, 500 k-points): 9 s on 4 vCPUs (Intel Xeon).", "r²SCAN single point (4 atoms, 500 k-points): 5 s on 4 vCPUs (AMD EPYC).", "Together these used 56 vCPU-seconds."]}}